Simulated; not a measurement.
{"title": "Selective deposition: a molecule's loss from a full layer of SiMe₃Cl [chlorotrimethylsilane] on amorphous Al₂O₃ with 7.2 OH per nm², by heat", "notation": "A star marks what is bound to the surface. Where an atom or a bond is called the face's, it may be the layer's.", "scope": "Only a few sorts of loss were searched, and “the by-product” is whatever leaves the layer. The molecule's going back as it came isn't among them. A step that takes a proton of the face's was tried only for a molecule with one nearby. No other isomer of what leaves was searched.", "series": [{"series": "Selective deposition: a molecule's loss from a layer of SiMe₃Cl [chlorotrimethylsilane] on each surface, by heat", "what_changes": "the surface"}, {"series": "Selective deposition: a molecule's loss from a layer of each inhibitor on amorphous Al₂O₃ with 7.2 OH per nm², by heat", "what_changes": "the inhibitor"}], "method": {"slab": "The slab was cut from a glass that the learned potential PET-MAD-S 1.6 quenched from the melt, and that r²SCAN+rVV10 relaxed to zero stress. Its lower part is held, and carries three split water molecules. That potential placed the water, and annealed the slab, and r²SCAN+rVV10 then chose among several forms. It carries a layer of SiC₃H₉ from SiMe₃Cl, held by Si–O bonds, in place of some of the face's H (SiMe₃Cl + H* → SiC₃H₉* + HCl), with 3 in the cell, or 2.7 per nm². Learned potentials proposed that packing, and it's full by our own criterion. For each sort of loss up to three molecules were tried, from the half that the potential finds better held (or the nearest pairs, for a disulfide), and the easiest is given. A weaker one may go sooner, and the last ones later. For this record DFT relaxed all but the 52 held atoms of the slab's 147 (Al₃₆Si₃C₉H₃₈O₆₁), in a periodic cell of 10.36 by 10.70 Å at 90° (1.11 nm²) that is 30 Å high.", "dft": "Plane-wave PAW DFT, with a cutoff of 540 eV (around which the plane waves fade out), the Γ point alone, Gaussian smearing of 0.01 eV and a dipole correction. Each gas is one molecule in a box, at the same cutoff. Structures were converged on r²SCAN+rVV10's own forces, to 0.03 eV/Å unless a doubt says otherwise, by our optimiser, in which a learned potential only chooses the next point. Each energy is then a single point with a search for lower electronic states, magnetic ones included. The values in HSE06-D3(BJ), optB88-vdW, rev-vdW-DF2 and ωB97M-V are such single points on r²SCAN+rVV10's structures, and not those methods' own minima or saddles.", "search_for_reactions": "The sorts of reaction were chosen by rule, from the molecule's groups and the face's sites. Each was searched with the potential PET-MAD (PET-MAD-S 1.6, learned from r²SCAN without spin), with D3(BJ) added, from many conformers at a few sites of each kind, by climbing from half-made bonds and by driving them. DFT followed the likeliest paths of the likeliest sorts, going by their tops and by how firmly their products are held. A product is its own path's, and a lower one may lie at another site. A saddle has a negative curvature in DFT, and was followed down on both sides. No barrier was searched for between the layer and a path's own start. A lower path, or another reaction altogether, may exist.", "warnings": "The optimiser's points go through the program's interface for dynamics, which can warn of a trajectory's energy whenever the search jumps to an unrelated structure. A real change of electronic state at a given structure shows against its single point, and is then listed as a doubt.", "states": "All of these are r²SCAN+rVV10's, unless a key names another method. An atom's number is its place in the cell, and a bonded neighbour is any atom within about 1.3 times the sum of the covalent radii, which at a saddle can be a mere contact. Energies count from the surface before the step, with any arriving gas far away. An imaginary wavenumber is from DFT's curvature along a direction that the optimiser's model gave, so its size is a lower limit. A slab's gap and edges are those of the whole thin slab at its k-points, surface states and underside included, so they aren't the material's own. Where a molecule has no bound empty level, its LUMO is a state of its box. The dipole is the whole cell's, and is positive where its positive end is on top. Lists of vibrations hold the other atoms still, and so can give a smaller imaginary one. Positions are those of the molecule and the atoms that hold it, with the vacuum along +z."}, "known_errors": ["This method's transition states missed our check against measurements: r²SCAN+rVV10 put 18 of 19, mostly of small molecules on silicon and metals, lower against the gas than experiments do, and was off by 0.38 eV on average (76% of their mean size, or 3.7 decades in a rate at 250 °C), and rev-vdW-DF2 by 0.30 eV (59%). A second check judged r²SCAN+rVV10's mean errors by pass marks that we fixed beforehand. Its measurements are mostly of small molecules, and its desorptions mostly of weakly bound ones, near 200 K. The 55 free-energy barriers to desorption from metals were 22% off, mostly too high, which passes, but is no better than guessing one value for all (rev-vdW-DF2 was 30% off, mostly too low, and misses). Without Au and Ag r²SCAN+rVV10's error is 32%, which would miss. The 31 on bare oxides and graphite were 18% off, which passes (rev-vdW-DF2 was 29% off, and misses). The 20 prefactors of desorption were 1.5 decades off, mostly too high, which only just passes, but is no better than guessing one value for all. The 16 free-energy barriers to a first reaction on metals were 26% off, mostly too low, which misses (rev-vdW-DF2 was 26% off, mostly too low, and misses). The 14 free-energy barriers to a layer's decomposition on metals were 51% off, mostly too high, which misses, and is no better than guessing one value for all (rev-vdW-DF2 was 50% off, and misses). The worst was four times too high, in a perfect layer that left its fragments no free site, and 3 more layers gave no value. The 10 chances that a precursor reacts at a collision were 4.2 decades off, too high in 8, which misses, and is no better than guessing one value for all (rev-vdW-DF2 was 4.0 decades off, too high in 8, and misses). About half of those references are our estimates from the dose that saturates a face, whereas the calculation is for its best site. The 12 chances that H₂ or CH₄ reacts at a collision with a metal were 1.6 decades off, too high in 12, which passes (rev-vdW-DF2 was 1.0 decades off, too high in 10, and passes). The 43 full layers' densities were 27% off, which misses. On metals the outcome was right for 42 of 43 molecules that react on heating, and 18 of 27 that leave whole, which misses. Another 5 of its slowest cases hadn't ended. No rate was checked for a precursor of Mo, Ru or Hf, on a native oxide, or for any precursor on a layer.", "Outside the rates, energies are electronic ones, extrapolated to no smearing, with no zero-point, thermal or entropy terms and no spin–orbit coupling. They hold for this slab and coverage, and the slab's size wasn't varied for this case.", "The layer is one small, perfect patch, and its neighbours' rearranging adds noise to every energy. A molecule beside a gap, a step or an earlier loss may go much sooner. One that has made further bonds to the face or to its neighbours, which this layer leaves out, may go much later.", "These are calculated steps on ideal slabs, and no forecast of whether or where a film grows, even where the methods agree. A rule that we built on such steps called 22 of 50 published cases of selective deposition rightly (44%), where always saying “no selectivity” gets 25.", "The Al₂O₃ slab isn't in its lowest form. The values here count from the slab as it was prepared, unless they say otherwise."], "doubts": ["This is one patch of 1.1 nm² of one glass, whose sites differ from each other and from other patches'."], "reactions": [{"sort": "leaving with a proton of the face's", "equation": "C₃H₉OSi* + H* → C₃H₁₀OSi", "reacting_bonds": {"where_the_path's_search_began": "with the proton of an OH bonded to two Al, for the second molecule that was tried", "bonds_to_form": ["H108–O107"], "bonds_to_break": ["O85–H108"], "bonds_free_to_break_or_stay": ["O107–Al73"]}, "outcome": "One saddle was found on the path.", "values": [{"quantity": "energy of the highest saddle, from the surface before it", "eV": {"r²SCAN+rVV10": 0.47, "HSE06-D3(BJ)": 0.48, "optB88-vdW": 0.39, "rev-vdW-DF2": 0.35, "ωB97M-V": 0.58}, "agreement": "The slab's 5 methods with dispersion agree on the sign, and span 0.23 eV, or 49% of r²SCAN+rVV10's value."}, {"quantity": "reaction energy with all the products on the surface, from the surface before it", "eV": {"r²SCAN+rVV10": 0.33, "HSE06-D3(BJ)": 0.35, "optB88-vdW": 0.24, "rev-vdW-DF2": 0.22, "ωB97M-V": 0.34}, "agreement": "The slab's 5 methods with dispersion agree on the sign, and span 0.13 eV, or 39% of r²SCAN+rVV10's value."}, {"quantity": "reaction energy with the by-product in the gas, from the surface before it", "eV": {"r²SCAN+rVV10": 1.38, "HSE06-D3(BJ)": 1.48, "optB88-vdW": 1.38, "rev-vdW-DF2": 1.11, "ωB97M-V": 1.46}, "agreement": "The slab's 5 methods with dispersion agree on the sign, and span 0.37 eV, or 27% of r²SCAN+rVV10's value."}, {"quantity": "desorption energy of the by-product, which includes the surface's relaxation afterwards, with no barrier searched for", "eV": {"r²SCAN+rVV10": 1.06, "HSE06-D3(BJ)": 1.13, "optB88-vdW": 1.14, "rev-vdW-DF2": 0.9, "ωB97M-V": 1.12}, "agreement": "The slab's 5 methods with dispersion agree on the sign, and span 0.24 eV, or 23% of r²SCAN+rVV10's value."}], "states": [{"state": "the path's start", "is": "a minimum", "energy_eV": 0.05, "lengths_Å": {"H108–O107": 1.95, "O85–H108": 0.97, "O107–Al73": 1.78}}, {"state": "the saddle", "is": "a saddle", "energy_eV": 0.47, "lengths_Å": {"H108–O107": 1.16, "O85–H108": 1.27, "O107–Al73": 1.94}, "angles_deg": {"O85–H108–O107": 137, "Al73–O107–H108": 74}, "imaginary_wavenumber_per_cm": 823, "bonded_neighbours_Å": {"Al73": "O85 1.84, O57 1.86, O76 1.86, O82 1.87, O107 1.94, H108 1.97", "O85": "Al83 1.76, Al73 1.84", "O107": "H108 1.16, Si122 1.66, Al73 1.94", "H108": "O107 1.16, Al73 1.97"}, "bader_charges_e": {"Al73": 2.59, "O85": -1.61, "O107": -1.59, "H108": 0.64}, "gap_eV": {"r²SCAN+rVV10": 4.61, "HSE06-D3(BJ)": 5.57}, "dipole_e_Å": 0.06, "other_bonds_since_the_reactants": "O74–Al83 parted"}, {"state": "the path's end", "is": "a minimum", "energy_eV": 0.33, "lengths_Å": {"H108–O107": 0.98, "O85–H108": 1.92, "O107–Al73": 2.03}, "bonded_neighbours_Å": {"Al73": "O85 1.77, O57 1.86, O76 1.88, O82 1.89, O107 2.03", "O85": "Al83 1.74, Al73 1.77", "O107": "H108 0.98, Si122 1.70, Al73 2.03", "H108": "O107 0.98"}, "bader_charges_e": {"Al73": 2.59, "O85": -1.68, "O107": -1.52, "H108": 0.64}, "gap_eV": {"r²SCAN+rVV10": 4.51, "HSE06-D3(BJ)": 5.57}, "dipole_e_Å": 0.34, "other_bonds_since_the_reactants": "O74–Al83 parted"}, {"state": "the surface after the step", "is": "a minimum", "bonded_neighbours_Å": {"Al73": "O85 1.71, O57 1.79, O76 1.84, O82 1.86", "O85": "Al73 1.71, Al83 1.75"}, "bader_charges_e": {"Al73": 2.58, "O85": -1.69}, "gap_eV": {"r²SCAN+rVV10": 4.4, "HSE06-D3(BJ)": 5.32}, "band_edges_from_the_vacuum_eV": {"r²SCAN+rVV10": {"highest_filled": -6.44, "lowest_empty": -2.04}, "HSE06-D3(BJ)": {"highest_filled": -7.13, "lowest_empty": -1.8}}, "dipole_e_Å": -0.15, "other_bonds_since_the_reactants": "O74–Al83 parted"}, {"state": "the leaving gas", "is": "a molecule of SiC₃H₁₀O", "lengths_Å": {"H108–O107": 0.96}, "bonded_neighbours_Å": {"O107": "H108 0.96, Si122 1.66", "H108": "O107 0.96"}, "bader_charges_e": {"O107": -1.43, "H108": 0.58}, "homo_lumo_gap_eV": {"r²SCAN+rVV10": 6.59, "HSE06-D3(BJ)": 6.97}}], "vibrations_at_its_top": {"method": "r²SCAN+rVV10, harmonic, with imaginary wavenumbers written as negative", "moving_atoms": "C3H10AlO2Si", "zero_point_energy_less_the_reactants_eV": -0.11, "wavenumbers_per_cm": [3120, 3117, 3098, 3094, 3083, 3082, 3019, 3007, 3004, 1869, 1463, 1454, 1448, 1446, 1443, 1437, 1274, 1267, 1264, 1085, 986, 877, 862, 851, 765, 761, 732, 698, 685, 672, 650, 586, 511, 418, 387, 365, 308, 281, 248, 244, 233, 215, 205, 195, 162, 135, 116, 86, 76, 52, -795]}, "positions_Å": {"the saddle": "O57 2.72 8.52 13.03; Al73 2.79 8.33 14.87; O76 3.47 6.59 14.88; O82 0.97 8.04 15.22; Al83 5.03 10.82 14.27; O85 3.72 9.91 15.03; O107 3.04 8.65 16.77; H108 3.56 9.53 16.23; Si122 3.25 7.83 18.20; C123 1.56 7.22 18.68; H124 0.93 8.06 18.98; H125 1.05 6.71 17.86; H126 1.59 6.52 19.52; C127 4.51 6.48 17.97; H128 4.78 6.02 18.92; H129 4.17 5.68 17.31; H130 5.43 6.91 17.54; C131 3.89 8.98 19.52; H132 3.92 8.44 20.47; H133 4.91 9.32 19.31; H134 3.26 9.85 19.65", "the surface after the step": "O57 2.75 8.54 12.90; Al73 2.84 8.35 14.68; O76 3.51 6.65 14.89; O82 1.11 8.10 15.30; Al83 4.94 10.76 14.39; O85 3.69 9.77 15.11"}}], "rates": {"about": "Rates are by transition-state theory, from each named method's energies on r²SCAN+rVV10's structures, with a value for each temperature. The spread is the range of the methods' logarithms. rev-vdW-DF2 and optB88-vdW are close kin, so their agreement shows little. Gases are ideal, with their translation, rigid rotation, symmetry number and spin. Calculated vibrations are r²SCAN+rVV10's harmonic ones, of the whole molecule and of the surface's light atoms that it engages. A small imaginary one counts as real, and any under 50 cm⁻¹ is raised to that. Every site is taken to cover 0.2 nm², to match the calculated one, to ignore its neighbours and to trap each molecule that strikes it while it's empty. Desorption follows from that by detailed balance. “At once” marks a constant over kT/h, about 10¹³ s⁻¹, where this theory fails and no spread is given. A reaction's rate is how fast an unreacted site is converted for good, if that were its only reaction. A layer's group that leaves as a molecule counts as lost only once it's in the gas. Tunnelling, other conformers and a weakly bound molecule's free gliding are left out, so the spread isn't the whole error. These are single steps on an ideal face, and not rates of growth.", "celsius": [150, 250, 350, 450], "reactions": [{"equation": "C₃H₉OSi* + H* → C₃H₁₀OSi", "vibrations": "calculated", "over_its_transition_state": {"log10_prefactor_per_second_at_250_C": 12.8, "arrhenius_activation_energy_eV_at_250_C": {"r²SCAN+rVV10": 0.37, "rev-vdW-DF2": 0.25, "optB88-vdW": 0.29, "HSE06-D3(BJ)": 0.38, "ωB97M-V": 0.48}, "log10_rate_constant_per_second": {"r²SCAN+rVV10": [8.4, 9.3, 9.8, 10.2], "rev-vdW-DF2": [9.9, 10.4, 10.8, 11.1], "optB88-vdW": [9.3, 10.0, 10.4, 10.8], "HSE06-D3(BJ)": [8.3, 9.2, 9.8, 10.2], "ωB97M-V": [7.1, 8.2, 8.9, 9.5], "spread": [2.8, 2.2, 1.9, 1.6]}}, "log10_reverse_rate_constant_per_second": {"r²SCAN+rVV10": [12.1, 12.2, 12.3, 12.3], "rev-vdW-DF2": [12.3, 12.4, 12.4, 12.4], "optB88-vdW": [12.0, 12.1, 12.2, 12.2], "HSE06-D3(BJ)": [12.3, 12.3, 12.4, 12.4], "ωB97M-V": [11.0, 11.3, 11.5, 11.7], "spread": [1.3, 1.1, 0.9, 0.7]}, "desorption_of_its_by_product": {"log10_prefactor_per_second_at_250_C": 18.6, "arrhenius_activation_energy_eV_at_250_C": {"r²SCAN+rVV10": 0.94, "rev-vdW-DF2": 0.78, "optB88-vdW": 1.03, "HSE06-D3(BJ)": 1.02, "ωB97M-V": 1.01}, "log10_rate_constant_per_second": {"r²SCAN+rVV10": [7.4, 9.6, 11.0, 12.0], "rev-vdW-DF2": [9.3, 11.1, 12.3, 13.1], "optB88-vdW": [6.4, 8.8, 10.3, 11.4], "HSE06-D3(BJ)": [6.5, 8.8, 10.4, 11.5], "ωB97M-V": [6.6, 8.9, 10.5, 11.6], "spread": [2.9, 2.3, 2.0, 1.7]}}, "log10_rate_per_site_per_second": {"r²SCAN+rVV10": [3.7, 6.6, 8.5, 9.8], "rev-vdW-DF2": [6.9, 9.1, 10.4, 11.0], "optB88-vdW": [3.7, 6.6, 8.6, 9.9], "HSE06-D3(BJ)": [2.5, 5.7, 7.8, 9.2], "ωB97M-V": [2.7, 5.8, 7.9, 9.1], "spread": [4.4, 3.4, 2.6, 1.9]}}]}, "run_times": ["r²SCAN+rVV10 relaxation, with the learned potential PET-MAD choosing the steps, 2 runs (132 to 147 atoms): 72 to 101 s each on 16 vCPUs (AMD EPYC).", "r²SCAN+rVV10 single point, with a search for lower electronic states, 6 runs (132 to 147 atoms): 67 to 102 s each on 16 vCPUs (AMD EPYC, Intel Xeon).", "search for the step's paths with the learned potential PET-MAD and D3(BJ) (147 atoms): 2,808 s on 32 vCPUs (Intel Xeon).", "r²SCAN+rVV10 search for saddles and their ends in the DFT code, with the learned potential PET-MAD choosing the steps (147 atoms): 788 s on 16 vCPUs (AMD EPYC).", "r²SCAN+rVV10 relaxation of a molecule in the DFT code, with the learned potential PET-MAD choosing the steps (15 atoms): 113 s on 8 vCPUs (Intel Xeon).", "r²SCAN+rVV10 single point of a molecule in the DFT code, with a search for lower electronic states (15 atoms): 117 s on 8 vCPUs (Intel Xeon).", "rev-vdW-DF2 single point of a molecule in the DFT code, with a search for lower electronic states (15 atoms): 21 s on 8 vCPUs (Intel Xeon).", "optB88-vdW single point of a molecule in the DFT code, with a search for lower electronic states (15 atoms): 30 s on 8 vCPUs (Intel Xeon).", "HSE06-D3(BJ) single point of a molecule in the DFT code, with a search for lower electronic states (15 atoms): 145 s on 8 vCPUs (Intel Xeon).", "ωB97M-V single point of a molecule in the DFT code, with a search for lower electronic states (15 atoms): 320 s on 8 vCPUs (Intel Xeon).", "rev-vdW-DF2 single point, with a search for lower electronic states (147 atoms): 44 s on 16 vCPUs (AMD EPYC).", "optB88-vdW single point, with a search for lower electronic states (147 atoms): 47 s on 16 vCPUs (AMD EPYC).", "HSE06-D3(BJ) single point, with a search for lower electronic states (147 atoms): 13 s on one H200.", "ωB97M-V single point, with a search for lower electronic states (147 atoms): 22 s on one H200.", "rev-vdW-DF2 single points on 3 structures in the DFT code, with a search for lower electronic states (147 atoms): 177 s on 16 vCPUs (AMD EPYC).", "optB88-vdW single points on 3 structures in the DFT code, with a search for lower electronic states (147 atoms): 103 s on 16 vCPUs (AMD EPYC).", "HSE06-D3(BJ) single points on 3 structures in the DFT code, with a search for lower electronic states (147 atoms): 35 s on one H200.", "ωB97M-V single points on 3 structures in the DFT code, with a search for lower electronic states (147 atoms): 60 s on one H200.", "r²SCAN+rVV10 force constants by finite differences in the DFT code, 9 runs (132 to 147 atoms): 118 to 920 s each on 16 vCPUs (AMD EPYC, Intel Xeon).", "r²SCAN+rVV10 force constants by finite differences in the DFT code (15 atoms): 716 s on 8 vCPUs (AMD EPYC)."]}